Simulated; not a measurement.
{"formula": "Ag5Te4", "space_group": "I4/m", "property": "electric field gradients and quadrupole couplings", "method": {"name": "r²SCAN", "program": "dft", "known_error": "In our tests on 74 crystals, 83 quadrupole couplings of various elements lay typically 10% from the measured ones, and within 25% four times in five, though small ones can be far off."}, "notes": ["The gradients are for atoms at rest. Vzz is the tensor's principal value of largest size. A site's number counts its element's sites in the structure's order.", "Spin–orbit coupling is left out, which can move the gradients at and beside Te. In our tests it moved some heavy elements' by next to nothing, and Bi's in Bi₂Se₃ by over half."], "caution": "Some of these results are doubtful; see the notes after them.", "values": {"sites": {"Ag1": {"Vzz_1e21_V_per_m2": 3.41, "asymmetry": 0.0, "Vzz_axis": "along c"}, "Ag2": {"Vzz_1e21_V_per_m2": 2.41, "asymmetry": 0.09, "Vzz_axis": "at right angles to c"}, "Te": {"Vzz_1e21_V_per_m2": -22.4, "asymmetry": 0.9}}}, "structure": {"cell": {"a": 10.123, "c": 4.33}, "sites": [["Ag", "2a", 0, 0, 0], ["Ag", "8h", 0.3255, 0.3798, 0], ["Te", "8h", 0.0571, 0.2786, 0]], "relaxed_in": "r²SCAN", "starting_structure": "a calculated one from the Alexandria database"}, "ground_state": {"method": "r²SCAN", "program": "dft", "energy_above_hull_meV_per_atom": 77, "magnetic_order": "none"}, "notes_on_the_results": {"notes": ["By Löwdin's projections, Ag1's d orbitals hold 9.81 electrons, and dxy + dx²−y² − (dxz + dyz)/2 − dz² is −0.08, with z along the axis of Vzz; Ag2's d orbitals hold 9.85 electrons, and dxy + dx²−y² − (dxz + dyz)/2 − dz² is −0.02, with z along the axis of Vzz. These counts move charge from anions to cations, so they compare only between sites with like neighbours, and to about 0.03 electron. A positive imbalance makes Vzz more positive, but uneven p orbitals, which aren't counted, often outweigh it.", "At Te, a coarser mesh of k-points may change the gradient by up to a quarter, or by 0.04 × 10²¹ V/m² where it is small.", "Where the asymmetry is near 1, Vzz's sign and axis say little."]}, "run_times": {"this_property": ["r²SCAN single point with electric field gradients, 2 runs (9 atoms): 20 s (1,029 k-points) and 48 s (2,187 k-points) on 16 vCPUs (Intel Xeon).", "r²SCAN single point (9 atoms, 375 k-points): 68 s on 4 vCPUs (Intel Xeon).", "Together these used 23 vCPU-minutes."]}}